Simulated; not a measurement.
{"case": "Mo in place of Co at the interface of CoSi₂(110) on Si(110)", "method": "The results below are calculated by density functional theory, and not measured. Each follows the name of its functional. The learned potential PET-MAD relaxed 127 starting structures. From its lowest, undistorted sites and displacements of the best, r²SCAN in our DFT code (PAW, 500 eV, Gaussian smearing of 0.1 eV) relaxed 17 to 0.02 eV/Å on a shifted 3×3 k-mesh, and gave the listed sites' values on 6×5. The slab has a dipole correction. Its two ends are held, at the distance that PET-MAD's relaxation or else the clean cell gave, unless r²SCAN's stress across it was over 0.3 GPa and so reset that. HSE06, also in our DFT code, ran on the whole cell at r²SCAN's structures. Its value is its difference from r²SCAN on 4×3, added to r²SCAN's. Taking that on 3×3 instead moves the energies and shifts that are given by up to 0.01 eV. For 3 of HSE06's sites our DFT code warned that a state with a gap or unpaired electrons might lie lower, which wasn't pursued. Band edges are the bulk crystal's in the same functional, placed in the cell by the potential at its atoms. For the lower density, only each region's lowest site, and any undistorted rival of a distorted one, were relaxed again by r²SCAN in a wider cell, with spin where they had it and values on 3×3. The meshes leave a change of under about 0.03 eV between the densities unresolved. A site has spin only where a moment is given. Nothing has spin–orbit coupling.", "check_against_measurements": "This method failed its check against measurements: r²SCAN missed 14 segregation and partition energies at silicides and germanides by 0.46 eV (root mean square), against 0.28 eV for guessing zero, though nearly all of those rest on one study each and about half weren't at equilibrium. Its shifts at the lowest site missed 22 measured changes in the effective barrier, mostly at unknown densities of dopant, by 0.26 eV, against 0.29 eV for guessing no change, and had the right sign for only 11 of the 15 that were 0.1 eV or more. No measurement tested the segregation energy from the semiconductor's interior, which site is lowest, the barriers themselves, or any value in HSE06 or at the lower density.", "numerical_checks": "In 24 cases at contacts, r²SCAN single points in VASP came within 0.08 eV of our DFT code's for one segregation energy each and any shift, and a finer k-mesh moved those by up to 0.04 eV. A longer search found no lower site for that energy but for a form of Se in Si that only a dense sheet can take. A slab thinner by a fifth moved four dopants' energies at one contact by up to 0.07 eV from the semiconductor's interior and 0.13 eV from the metal's.", "limits": "This is one ordered interface at 0 K, with one dopant atom in each cell. It has no steps, dislocations, vacancies, clusters or second phases, which can dominate a real sample, and nothing tests whether so much of the dopant would dissolve.", "interface": "Calculated figures here are r²SCAN's, unless another method is named. CoSi₂ (fluorite type, space group Fm-3m, with a = 5.32 Å before straining) is laid with its (110) face on Si(110), and its [0 0 1] direction along the semiconductor's [0 0 1]. The semiconductor has r²SCAN's own lattice, and the contact is strained to fit it, by +2.4% both along that direction and across it. That leaves it under a mean tension of 4.4 GPa, which a relaxed film lacks. That stress lowers a dopant's energy inside the contact by about 0.14 eV for each 5 Å³ that it adds, and does the opposite for one that shrinks the crystal. The Si ends in a plane of 6 Si. The next plane has 6 Si and 3 Co, and the one over it 6 Si and 3 Co. The bonds from the semiconductor to the contact, up to 1.2 times the sum of the covalent radii, are 3 Si–Si of 2.34 Å and 3 Si–Co of 2.32 Å. The slab has 29 Å of the semiconductor under 15 Å of the contact. The contact's far face is held on the strained crystal's sites, and is bare. Hydrogen closes every bond of the semiconductor's far face. The learned potential PET-MAD searched over where each crystal ends and how the two lie, with single atoms of Co and Si added or removed, and r²SCAN relaxed 7 of its lowest structures. The lowest of those was taken. Short anneals with that potential then found no lower arrangement of the same atoms. The search may have missed a lower structure, and kept only abrupt ones, so any mixing or further reaction of the two crystals is left out. The structure wasn't compared with a measured one.", "definitions": "The segregation energy is that of the cell with Mo on the lowest site found at the interface, less that with it on the lowest found in one side's interior, both in place of Co. It is negative where the dopant prefers the interface, which reaches from about 3.9 Å under the boundary to 3.7 Å over it. The boundary is the height at which Si, below, meets CoSi₂. The energies in sites count from that lowest site at the interface. Every cell is neutral and has one dopant, so in an interior too the dopants form a sheet. Its carriers can pass to the other side, 1 to 2 nm away, so that reference isn't a bulk crystal's at a set Fermi level. The shift is the doped cell's barrier for electrons less the clean cell's, from the electrostatic potential at the deep atoms of each side, so that it includes any band bending in the first 1 to 2 nm. The barrier for holes changes by as much the other way. A barrier lies between the Fermi level and a band edge of bulk Si, and is negative where the Fermi level is in that band. Mo was also tried in place of Si or as an interstitial, with DFT only where the potential put that near the lowest. Sites that replace different atoms are compared at the chemical potentials that the crystals Si and CoSi₂ set.", "warnings": ["In r²SCAN the fit leaves CoSi₂ under a mean tension of 4.4 GPa, which can move a misfitting dopant's energy there by tenths of an eV from a relaxed film's.", "Some of these results are doubtful; see the notes after them."], "dopant_density_in_1e14_per_cm2": 1.59, "segregation_energy_eV": {"from the interior of CoSi₂": {"r2SCAN": -0.26, "HSE06": -0.08}}, "electron_barrier_shift_eV": {"r2SCAN": -0.04, "HSE06": -0.06}, "lowest_site_at_the_interface": {"relaxed_in": "r2SCAN", "place": "the first atomic layer of CoSi₂", "sort": "in place of Co", "height_over_the_boundary_A": 0.3, "neighbours": "8 Si at 2.46 to 2.99 Å", "replaces_atom": 92, "moved_off_that_site_A": 0.7}, "barriers_eV": {"r2SCAN": {"clean": {"for electrons": 0.33, "for holes": 0.45}, "doped": {"for electrons": 0.29, "for holes": 0.49}}, "HSE06": {"clean": {"for electrons": 0.45, "for holes": 0.7}, "doped": {"for electrons": 0.39, "for holes": 0.76}}}, "at_a_lower_density_in_r2SCAN": {"dopant_density_in_1e14_per_cm2": 0.8, "segregation_energy_eV": {"from the interior of CoSi₂": -0.28}, "electron_barrier_shift_eV": -0.03, "neighbours_at_the_interface": "7 Si at 2.47 to 2.84 Å"}, "over_all_sorts_of_site_in_r2SCAN": {"lowest_sort": {"at the interface": "as an interstitial", "inside Si": "as an interstitial", "inside CoSi₂": "as an interstitial"}, "segregation_energy_eV": {"from the interior of Si": -2.46, "from the interior of CoSi₂": -0.31}, "electron_barrier_shift_eV": 0.08}, "sites": [{"relaxed_in": "r2SCAN", "place": "the interior of Si", "sort": "as an interstitial", "height_over_the_boundary_A": -14.5, "neighbours": "10 Si at 2.44 to 2.75 Å", "counts_as_the_interface": false, "energy_eV": {"r2SCAN": 1.68}}, {"relaxed_in": "r2SCAN", "place": "the first atomic layer of CoSi₂", "sort": "in place of Co", "height_over_the_boundary_A": 0.3, "neighbours": "8 Si at 2.46 to 2.99 Å", "replaces_atom": 92, "moved_off_that_site_A": 0.7, "counts_as_the_interface": true, "energy_eV": {"r2SCAN": 0.0, "HSE06": 0.0}, "electron_barrier_shift_eV": {"r2SCAN": -0.04, "HSE06": -0.06}}, {"relaxed_in": "r2SCAN", "place": "the interface", "sort": "as an interstitial", "height_over_the_boundary_A": 0.7, "neighbours": "9 Si at 2.39 to 2.69 Å and 4 Co at 2.73 to 2.82 Å", "counts_as_the_interface": true, "energy_eV": {"r2SCAN": -0.78, "HSE06": -0.78}, "electron_barrier_shift_eV": {"r2SCAN": 0.08, "HSE06": 0.13}}, {"relaxed_in": "r2SCAN", "place": "the second atomic layer of CoSi₂", "sort": "in place of Co", "height_over_the_boundary_A": 2.5, "neighbours": "8 Si at 2.38 to 2.66 Å", "replaces_atom": 94, "moved_off_that_site_A": 0.5, "counts_as_the_interface": true, "energy_eV": {"r2SCAN": 0.81}, "electron_barrier_shift_eV": {"r2SCAN": 0.02}}, {"relaxed_in": "r2SCAN", "place": "the second atomic layer of CoSi₂", "sort": "in place of Co", "height_over_the_boundary_A": 3.2, "neighbours": "8 Si at 2.40 to 2.61 Å and 2 Co at 3.16 to 3.18 Å", "replaces_atom": 94, "moved_off_that_site_A": 0.5, "counts_as_the_interface": true, "energy_eV": {"r2SCAN": 0.32}, "electron_barrier_shift_eV": {"r2SCAN": 0.0}}, {"relaxed_in": "r2SCAN", "place": "the interior of CoSi₂", "sort": "in place of Co", "height_over_the_boundary_A": 7.8, "neighbours": "8 Si at 2.39 to 2.66 Å and 2 Co at 3.15 to 3.16 Å", "replaces_atom": 133, "moved_off_that_site_A": 0.6, "counts_as_the_interface": false, "energy_eV": {"r2SCAN": 0.26, "HSE06": 0.08}}, {"relaxed_in": "r2SCAN", "place": "the interior of CoSi₂", "sort": "as an interstitial", "height_over_the_boundary_A": 8.2, "neighbours": "8 Si at 2.45 to 2.52 Å and 6 Co at 2.67 to 2.71 Å", "counts_as_the_interface": false, "energy_eV": {"r2SCAN": -0.47}}, {"relaxed_in": "r2SCAN", "place": "the interior of CoSi₂", "sort": "in place of Co", "height_over_the_boundary_A": 8.7, "neighbours": "8 Si at 2.42 to 2.75 Å and 1 Co at 3.14 Å", "replaces_atom": 133, "moved_off_that_site_A": 0.7, "counts_as_the_interface": false, "energy_eV": {"r2SCAN": 0.33}}], "change_in_an_electrons_potential_energy": {"about": "In r²SCAN, with the dopant on that lowest site: the median over the other atoms in slices of 4 Å, against the deep atoms of Si.", "height_over_the_boundary_A": [-30, -26, -21, -17, -13, -10, -6, -2, 2, 6, 10, 15], "eV": [0.0, 0.0, 0.0, 0.0, 0.0, 0.0, -0.01, -0.05, 0.0, 0.03, 0.04, 0.04]}, "structures": {"about": "Cartesian positions in Å, both relaxed in r²SCAN. The doped one has the lowest site at the interface, and began from PET-MAD's relaxed structure. Atoms count from 1.", "cell": [[3.8496, 5.4442, 0.0], [-7.6993, 5.4442, 0.0], [0.0, 0.0, 59.6673]], "boundary_z": 37.56, "held_atoms": [1, 2, 3, 4, 13, 14, 15, 16, 25, 26, 27, 28, 37, 38, 39, 40, 41, 42, 142, 143, 144, 145, 146, 147, 160, 161, 162, 163, 164, 165, 178, 179, 180, 181, 182, 183], "clean": ["Si -1.931 8.171 7.786", "Si -3.855 4.066 7.786", "Si -3.855 5.439 9.695", "Si -1.931 6.798 9.695", "Si -1.931 8.159 11.618", "Si -3.856 4.076 11.617", "Si -3.856 5.435 13.541", "Si -1.931 6.797 13.541", "Si -1.932 8.156 15.465", "Si -3.856 4.073 15.465", "Si -3.857 5.433 17.390", "Si -1.932 6.794 17.390", "Si 1.919 2.726 7.786", "Si -3.856 9.510 7.786", "Si 3.844 5.439 9.695", "Si -5.780 6.798 9.695", "Si 1.919 2.715 11.618", "Si -3.856 9.520 11.617", "Si 3.843 5.435 13.541", "Si -5.781 6.797 13.541", "Si 1.918 2.712 15.465", "Si -3.856 9.518 15.465", "Si 3.842 5.433 17.390", "Si -5.782 6.794 17.390", "Si -1.930 2.726 7.786", "Si -0.006 4.066 7.786", "Si -0.006 5.439 9.695", "Si 1.919 6.798 9.695", "Si -1.931 2.715 11.617", "Si -0.006 4.075 11.617", "Si -0.007 5.435 13.541", "Si 1.918 6.797 13.540", "Si -1.932 2.712 15.465", "Si -0.007 4.073 15.465", "Si -0.007 5.433 17.390", "Si 1.918 6.794 17.390", "H -1.930 7.303 6.570", "H -3.856 4.933 6.570", "H -5.779 7.303 6.570", "H -3.856 10.378 6.570", "H -1.930 1.859 6.569", "H -0.006 4.934 6.570", "Si -1.933 8.154 19.315", "Si -3.857 4.071 19.314", "Si -3.858 5.431 21.239", "Si -1.933 6.792 21.240", "Si -1.933 8.152 23.165", "Si -3.858 4.069 23.162", "Si -3.859 5.429 25.087", "Si -1.934 6.790 25.090", "Si -1.934 8.149 27.016", "Si -3.859 4.066 27.010", "Si -3.859 5.426 28.933", "Si -1.934 6.787 28.943", "Si -1.935 8.147 30.871", "Si -3.859 4.063 30.853", "Si 1.917 2.710 19.315", "Si -3.857 9.515 19.314", "Si 3.841 5.431 21.239", "Si -5.782 6.792 21.240", "Si 1.916 2.708 23.165", "Si -3.858 9.513 23.162", "Si 3.841 5.429 25.087", "Si -5.783 6.790 25.090", "Si 1.915 2.705 27.016", "Si -3.859 9.511 27.010", "Si 3.840 5.426 28.933", "Si -5.784 6.787 28.943", "Si 1.915 2.703 30.871", "Si -3.859 9.507 30.853", "Si -1.933 2.710 19.315", "Si -0.008 4.071 19.314", "Si -0.008 5.431 21.239", "Si 1.917 6.792 21.240", "Si -1.933 2.708 23.165", "Si -0.008 4.069 23.162", "Si -0.009 5.429 25.087", "Si 1.916 6.790 25.090", "Si -1.934 2.705 27.016", "Si -0.009 4.066 27.010", "Si -0.010 5.426 28.933", "Si 1.915 6.787 28.943", "Si -1.935 2.703 30.871", "Si -0.010 4.063 30.853", "Si -3.861 5.427 32.769", "Si -1.935 6.786 32.802", "Si -1.937 8.145 34.738", "Si -3.861 4.051 34.671", "Si -3.864 5.401 36.583", "Si -1.937 6.866 36.732", "Si -3.852 9.702 38.624", "Co -1.927 8.334 38.517", "Si -3.853 7.217 38.647", "Co -3.852 5.763 40.330", "Si -5.778 4.417 40.329", "Si -5.775 7.059 40.430", "Co -1.929 8.495 42.187", "Si -3.858 7.157 42.209", "Si -3.851 9.812 42.200", "Si 3.839 5.427 32.769", "Si -5.785 6.786 32.802", "Si 1.913 2.701 34.737", "Si -3.861 9.495 34.671", "Si -3.865 10.845 36.583", "Si -5.787 6.866 36.732", "Si -0.002 4.258 38.624", "Co 1.922 2.890 38.517", "Si -0.003 1.773 38.647", "Co -0.002 0.319 40.330", "Si 1.921 4.417 40.329", "Si -1.925 1.615 40.430", "Co 1.920 3.050 42.187", "Si -0.008 1.713 42.209", "Si -0.002 4.367 42.200", "Si -0.011 5.427 32.769", "Si 1.914 6.786 32.802", "Si -1.937 2.701 34.737", "Si -0.012 4.051 34.671", "Si -0.015 5.401 36.582", "Si -1.938 1.421 36.732", "Si -3.852 4.258 38.624", "Co -1.927 2.890 38.517", "Si -0.003 7.217 38.647", "Co -0.002 5.763 40.330", "Si -1.928 4.417 40.329", "Si -1.926 7.059 40.430", "Co -1.929 3.050 42.187", "Si -0.008 7.157 42.209", "Si -3.851 4.367 42.200", "Co -0.007 5.763 44.041", "Si -1.934 4.454 44.033", "Si -1.929 7.079 44.030", "Co -1.931 3.039 45.856", "Si -0.009 7.176 45.861", "Si -3.854 4.348 45.863", "Co -0.009 5.762 47.708", "Si -1.936 4.451 47.682", "Si -1.931 7.069 47.681", "Co -1.935 3.035 49.510", "Si -0.013 7.189 49.512", "Si -3.857 4.328 49.501", "Co -0.012 5.755 51.332", "Si -1.937 4.436 51.332", "Si -1.937 7.074 51.332", "Co -1.938 3.033 53.167", "Si -0.013 7.158 53.167", "Si -3.863 4.352 53.167", "Co -0.007 0.319 44.040", "Si 1.915 4.454 44.033", "Si -1.929 1.635 44.030", "Co 1.919 3.039 45.857", "Si -0.008 1.732 45.861", "Si -0.005 4.348 45.863", "Co -0.009 0.318 47.708", "Si 1.913 4.451 47.682", "Si -1.931 1.625 47.681", "Co 1.914 3.035 49.510", "Si -0.013 1.745 49.512", "Si -0.007 4.328 49.501", "Co -0.012 0.311 51.332", "Si 1.913 4.436 51.332", "Si -1.937 1.630 51.332", "Co 1.912 3.033 53.167", "Si -0.013 1.714 53.167", "Si -0.013 4.352 53.167", "Co -3.856 5.763 44.041", "Si -5.784 4.454 44.033", "Si -5.779 7.079 44.030", "Co -1.931 8.483 45.856", "Si -3.858 7.176 45.861", "Si -3.855 9.793 45.863", "Co -3.858 5.762 47.708", "Si -5.786 4.451 47.682", "Si -5.780 7.069 47.681", "Co -1.935 8.480 49.510", "Si -3.863 7.190 49.512", "Si -3.857 9.772 49.501", "Co -3.862 5.755 51.332", "Si -5.787 4.436 51.332", "Si -5.787 7.074 51.332", "Co -1.938 8.477 53.167", "Si -3.863 7.158 53.167", "Si -3.863 9.796 53.167"], "doped": ["Si -1.931 8.171 7.799", "Si -3.855 4.066 7.799", "Si -3.855 5.439 9.707", "Si -1.931 6.798 9.708", "Si -1.934 8.154 11.630", "Si -3.859 4.070 11.625", "Si -3.862 5.424 13.550", "Si -1.937 6.785 13.548", "Si -1.941 8.139 15.473", "Si -3.865 4.055 15.470", "Si -3.869 5.409 17.395", "Si -1.944 6.770 17.393", "Si 1.919 2.726 7.799", "Si -3.855 9.510 7.799", "Si 3.844 5.439 9.708", "Si -5.780 6.798 9.708", "Si 1.915 2.710 11.630", "Si -3.859 9.514 11.626", "Si 3.837 5.424 13.550", "Si -5.787 6.785 13.548", "Si 1.909 2.695 15.473", "Si -3.865 9.500 15.470", "Si 3.831 5.410 17.395", "Si -5.793 6.770 17.393", "Si -1.930 2.726 7.799", "Si -0.006 4.066 7.799", "Si -0.006 5.439 9.708", "Si 1.919 6.798 9.707", "Si -1.934 2.710 11.629", "Si -0.010 4.070 11.626", "Si -0.013 5.424 13.550", "Si 1.912 6.785 13.548", "Si -1.941 2.695 15.473", "Si -0.015 4.055 15.470", "Si -0.019 5.410 17.395", "Si 1.906 6.770 17.393", "H -1.930 7.303 6.582", "H -3.856 4.933 6.582", "H -5.779 7.303 6.583", "H -3.856 10.378 6.583", "H -1.930 1.859 6.582", "H -0.006 4.934 6.582", "Si -1.947 8.124 19.319", "Si -3.871 4.041 19.315", "Si -3.875 5.395 21.240", "Si -1.950 6.756 21.239", "Si -1.953 8.109 23.165", "Si -3.878 4.026 23.160", "Si -3.882 5.380 25.084", "Si -1.957 6.740 25.086", "Si -1.961 8.093 27.013", "Si -3.886 4.010 27.003", "Si -3.891 5.362 28.927", "Si -1.966 6.722 28.935", "Si -1.975 8.074 30.865", "Si -3.894 3.982 30.838", "Si 1.903 2.680 19.318", "Si -3.871 9.485 19.315", "Si 3.825 5.395 21.240", "Si -5.799 6.756 21.238", "Si 1.897 2.666 23.164", "Si -3.877 9.471 23.160", "Si 3.819 5.382 25.085", "Si -5.805 6.742 25.084", "Si 1.892 2.653 27.010", "Si -3.882 9.458 27.004", "Si 3.815 5.370 28.927", "Si -5.810 6.731 28.933", "Si 1.890 2.643 30.860", "Si -3.888 9.450 30.846", "Si -1.947 2.680 19.318", "Si -0.022 4.041 19.315", "Si -0.025 5.395 21.240", "Si 1.900 6.756 21.239", "Si -1.953 2.666 23.165", "Si -0.028 4.027 23.160", "Si -0.031 5.381 25.084", "Si 1.894 6.742 25.086", "Si -1.958 2.653 27.013", "Si -0.033 4.014 27.004", "Si -0.036 5.369 28.927", "Si 1.890 6.729 28.935", "Si -1.960 2.639 30.864", "Si -0.038 4.003 30.845", "Si -3.905 5.329 32.758", "Si -1.986 6.690 32.783", "Si -2.007 8.032 34.737", "Si -3.927 3.930 34.659", "Si -4.049 5.291 36.552", "Si -2.002 6.558 36.612", "Si -3.999 9.766 38.665", "Mo -1.886 8.679 37.909", "Si -3.816 7.268 38.614", "Co -3.790 5.825 40.316", "Si -5.751 4.447 40.303", "Si -5.763 7.065 40.447", "Co -1.906 8.527 42.144", "Si -3.839 7.191 42.210", "Si -3.846 9.818 42.213", "Si 3.813 5.371 32.762", "Si -5.803 6.716 32.783", "Si 1.896 2.639 34.703", "Si -3.890 9.442 34.667", "Si -3.856 10.828 36.565", "Si -5.827 6.883 36.732", "Si -0.003 4.256 38.614", "Co 1.915 2.877 38.541", "Si 0.002 1.766 38.668", "Co -0.012 0.322 40.359", "Si 1.885 4.425 40.368", "Si -1.929 1.634 40.452", "Co 1.922 3.064 42.201", "Si 0.001 1.727 42.230", "Si 0.001 4.394 42.219", "Si -0.039 5.366 32.760", "Si 1.884 6.728 32.798", "Si -1.959 2.640 34.737", "Si -0.023 3.977 34.647", "Si 0.018 5.323 36.546", "Si -1.950 1.401 36.748", "Si -3.663 4.325 38.678", "Co -1.906 2.873 38.536", "Si -0.004 7.241 38.628", "Co -0.016 5.796 40.315", "Si -1.877 4.431 40.369", "Si -1.901 7.191 40.317", "Co -1.920 3.067 42.204", "Si 0.000 7.176 42.208", "Si -3.830 4.401 42.192", "Co 0.003 5.785 44.046", "Si -1.925 4.480 44.043", "Si -1.917 7.116 44.011", "Co -1.925 3.051 45.856", "Si -0.002 7.192 45.867", "Si -3.847 4.365 45.858", "Co -0.003 5.768 47.708", "Si -1.931 4.458 47.682", "Si -1.925 7.076 47.681", "Co -1.932 3.039 49.510", "Si -0.011 7.193 49.512", "Si -3.855 4.333 49.502", "Co -0.012 5.755 51.332", "Si -1.937 4.436 51.332", "Si -1.937 7.074 51.332", "Co -1.938 3.033 53.167", "Si -0.013 7.158 53.167", "Si -3.863 4.352 53.167", "Co 0.005 0.324 44.050", "Si 1.923 4.464 44.047", "Si -1.918 1.644 44.039", "Co 1.923 3.045 45.865", "Si -0.002 1.741 45.866", "Si 0.001 4.360 45.861", "Co -0.004 0.322 47.707", "Si 1.920 4.460 47.685", "Si -1.927 1.633 47.679", "Co 1.915 3.039 49.510", "Si -0.010 1.747 49.512", "Si -0.005 4.330 49.502", "Co -0.012 0.311 51.332", "Si 1.913 4.436 51.332", "Si -1.937 1.630 51.332", "Co 1.912 3.033 53.167", "Si -0.013 1.714 53.167", "Si -0.013 4.352 53.167", "Co -3.846 5.787 44.034", "Si -5.768 4.455 44.026", "Si -5.774 7.089 44.037", "Co -1.921 8.495 45.858", "Si -3.847 7.187 45.864", "Si -3.849 9.796 45.865", "Co -3.851 5.769 47.708", "Si -5.778 4.459 47.685", "Si -5.775 7.071 47.684", "Co -1.932 8.484 49.511", "Si -3.860 7.192 49.515", "Si -3.855 9.776 49.501", "Co -3.862 5.755 51.332", "Si -5.787 4.436 51.332", "Si -5.787 7.074 51.332", "Co -1.938 8.477 53.167", "Si -3.863 7.158 53.167", "Si -3.863 9.796 53.167"]}, "notes_on_the_results": {"warnings": ["At the interface r²SCAN puts Mo 0.78 eV lower as an interstitial, so the main values aren't those of its lowest site.", "Inside CoSi₂, r²SCAN puts Mo 0.73 eV lower as an interstitial, so the main value from there isn't counted from its lowest site."]}, "run_times": ["r²SCAN relaxation in our DFT code, 22 runs (183 to 366 atoms): 172 to 532 s each on 16 vCPUs (AMD EPYC).", "search of the dopant's sites with the learned potential PET-MAD (183 atoms): 533 s on 16 vCPUs (AMD EPYC).", "r²SCAN single point in our DFT code, 20 runs (2 to 184 atoms): 3 to 796 s each on 16 vCPUs (AMD EPYC).", "HSE06 single point in our DFT code, 8 runs (183 to 184 atoms): 320 to 467 s each on 32 vCPUs (AMD EPYC).", "HSE06 single point in our DFT code (2 atoms): 7 s on 16 vCPUs (AMD EPYC).", "HSE06 single point in our DFT code (3 atoms): 26 s on 16 vCPUs (AMD EPYC).", "r²SCAN relaxation in our DFT code, 3 runs (366 atoms): 267 to 524 s each on 32 vCPUs (AMD EPYC).", "r²SCAN single point in our DFT code, 3 runs (366 atoms): 238 to 508 s each on 32 vCPUs (AMD EPYC).", "r²SCAN band edges of a bulk crystal in our DFT code, 2 runs (2 atoms): 5 s each on 16 vCPUs (AMD EPYC).", "HSE06 band edges of a bulk crystal in our DFT code (2 atoms): 7 s on 16 vCPUs (AMD EPYC)."]}